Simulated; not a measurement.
{"formula": "Sr3CaF8", "space_group": "I4/mmm", "property": "relaxed structure and formation energy", "method": {"name": "r²SCAN", "program": "dft", "known_error": "On oxides and halides in our tests, it missed measured formation enthalpies by 0.07 eV per atom and volumes by 1% on average. Its competing phases and elements may have used any of our builds. Put on one zero, their energies agreed within 0.13 meV per atom in nine of ten, but about one magnetic run in fifty ended in another state."}, "notes": ["A learned potential took the relaxation's first steps, and DFT finished it. No distortion of lower symmetry was looked for, except any that an order of spins or orbitals brings, so the crystal may be unstable against one.", "The hull is built from a list of measured and predicted phases of these elements, in the same method. Most of those were relaxed by a learned potential and then loosely by DFT, which in a few left the potential's cell as it was.", "A label such as Sr1 counts that element's sites, in the structure's order.", "The formation energy is relative to fcc Sr (ferromagnetic in r²SCAN, unlike the real metal; the moments lower that metal by about 8 meV per Sr atom), fcc Ca and F₂ molecules.", "Our list of phases has no other structure of this formula, so none was compared.", "The gap of a halide in r²SCAN is typically 25 to 35% too narrow, by our tests."], "structure": {"cell": {"a": 5.707, "c": 11.401}, "sites": [["Sr", "2a", 0, 0, 0], ["Sr", "4d", 0, 0.5, 0.25], ["Ca", "2b", 0, 0, 0.5], ["F", "16m", 0.243, 0.243, 0.3781]], "relaxed_in": "r²SCAN", "before_relaxation": {"source": "a calculated one from the Alexandria database", "space_group": "I4/mmm", "cell": {"a": 5.775, "c": 11.548}, "sites": [["Sr", "2a", 0, 0, 0], ["Sr", "4d", 0, 0.5, 0.25], ["Ca", "2b", 0, 0, 0.5], ["F", "16m", 0.2432, 0.2432, 0.378]]}}, "values": {"formation_energy_eV_per_atom": -4.231, "energy_above_hull_meV_per_atom": 10, "cohesive_energy_eV_per_atom": 5.44, "band_gap_eV": 7.62, "gap_is_direct": false, "least_direct_gap_eV": 7.63, "density_g_per_cm3": 4.07, "volume_Å3_per_atom": 15.47, "magnetic_order": "none", "dimensions_of_bonding": 3, "is_polar": false, "nearest_neighbours_Å": {"Ca–F": 2.4, "Sr–F": 2.49}, "neighbours": {"Sr1": "8 F at 2.50 Å [SrF₈ cube]", "Sr2": "8 F at 2.49 Å [SrF₈ cube]", "Ca": "8 F at 2.40 Å [CaF₈ cube]", "F": "1 Ca at 2.40 Å and 3 Sr (2 at 2.49 and 1 at 2.50 Å)"}, "lowest_mixture_of_other_formulas": [{"formula": "SrF2", "space_group": "Fm-3m", "share_of_atoms": 0.75, "formation_energy_eV_per_atom": -4.24, "structure_is_from": "the Materials Project"}, {"formula": "CaF2", "space_group": "Fm-3m", "share_of_atoms": 0.25, "formation_energy_eV_per_atom": -4.245, "structure_is_from": "the Materials Project"}], "energy_above_that_mixture_meV_per_atom": 10}, "notes_on_the_results": {"notes": ["Through its 8 F, each Sr shares edges with 8 Sr and 4 Ca. Through its 8 F, Ca shares edges with 12 Sr.", "The relaxed crystal is itself among the listed phases, one from Alexandria.", "No moments survive from a start with parallel spins.", "The band gap is indirect, from the zone-boundary point k = (0, 0, 1) to Γ. The least direct gap lies at Γ. Here k is in the reciprocal axes of the conventional cell."]}, "run_times": {"relaxation_and_ground_state": ["The learned potential PET-MAD, first guess at the structure, which DFT may not use (12 atoms): 15 s on 4 vCPUs (AMD EPYC).", "r²SCAN single point, 2 runs (12 atoms): 7 s (75 k-points, spin-polarised) and 8 s (200 k-points) on 4 vCPUs (AMD EPYC).", "r²SCAN relaxation (12 atoms, 75 k-points, 4 steps): 9 s on 4 vCPUs (AMD EPYC).", "r²SCAN single point with band energies, 2 runs (12 atoms, 75 k-points): 7 s (bands at 11 k-points) and 11 s (bands at 38 k-points) on 4 vCPUs (AMD EPYC).", "Together these used 3.8 vCPU-minutes."]}}